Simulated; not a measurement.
{"formula": "Pd3P2S8", "space_group": "P-3m1", "property": "infrared spectrum", "method": {"name": "r²SCAN+rVV10, from the harmonic vibrations at Γ and the Born charges, with the response to a field in r²SCAN", "program": "dft", "known_error": "In our tests of r²SCAN on 200 measured infrared and Raman lines of 41 crystals, half of the frequencies were within 1.6% and nine in ten within 7%, soft ones worst, but no intensity was compared with a measurement."}, "notes": ["By symmetry, the optical modes are 4A1g + 5Eg, seen in Raman spectra alone; 5A2u + 7Eu, seen in infrared spectra alone; and 2A1u + A2g, seen in neither.", "The lines are at their harmonic, transverse frequencies. Stability away from Γ wasn't calculated. Only some are described one by one, mostly the strongest. Intensities are areas, averaged over directions and for a mole of the formula as it's written. A relative one has the largest as 100, and is null where symmetry forbids the line. Brackets give the direction of the field that is absorbed. Only the main shares of the kinetic energy are given. A line with no motion named may still stretch bonds.", "The remaining notes are on the crystal's structure and ground state.", "The gap in r²SCAN+rVV10 is typically 20 to 30% too narrow, by our tests."], "structure": {"cell": {"a": 6.882, "c": 7.242}, "sites": [["Pd", "3e", 0.5, 0, 0], ["P", "2d", "1/3", "2/3", 0.3333], ["S", "2d", "1/3", "2/3", 0.5972], ["S", "6i", 0.1794, 0.8206, 0.1872]], "relaxed_in": "r²SCAN+rVV10", "starting_structure": "a measured one from the Crystallography Open Database"}, "values": {"infrared_active_lines": 12, "strongest_line_cm-1": 711, "its_intensity_km_per_mol": 2146, "total_intensity_km_per_mol": 2944, "highest_polar_longitudinal_frequency_cm-1": 749, "lines": [{"frequency_cm-1": 80, "symmetry": "Eu (⊥ c)", "relative_intensity": 0, "raman_active": false, "kinetic_energy": "S 58%, Pd 39%"}, {"frequency_cm-1": 239, "symmetry": "Eu (⊥ c)", "relative_intensity": 8, "raman_active": false, "kinetic_energy": "S 51%, P 34%, Pd 15%", "motion": "bends PS₄ groups"}, {"frequency_cm-1": 252, "symmetry": "A2u (∥ c)", "relative_intensity": 6, "raman_active": false, "kinetic_energy": "S 55%, P 26%, Pd 19%", "motion": "bends PS₄ groups"}, {"frequency_cm-1": 286, "symmetry": "Eu (⊥ c)", "relative_intensity": 4, "raman_active": false, "kinetic_energy": "S 60%, Pd 40%", "motion": "stretches Pd–S"}, {"frequency_cm-1": 291, "symmetry": "A2u (∥ c)", "relative_intensity": 8, "raman_active": false, "kinetic_energy": "S 57%, Pd 43%", "motion": "stretches Pd–S"}, {"frequency_cm-1": 487, "symmetry": "Eu (⊥ c)", "relative_intensity": 9, "raman_active": false, "kinetic_energy": "P 52%, S 46%", "motion": "stretches P–S antisymmetrically"}, {"frequency_cm-1": 711, "symmetry": "A2u (∥ c)", "relative_intensity": 100, "raman_active": false, "kinetic_energy": "P 59%, S 41%", "motion": "stretches P–S antisymmetrically"}, {"frequency_cm-1": 717, "symmetry": "A1g", "relative_intensity": null, "raman_active": true, "kinetic_energy": "P 60%, S 40%", "motion": "stretches P–S antisymmetrically"}], "all_absorbing_lines_cm-1": [80, 112, 127, 149, 239, 252, 286, 291, 313, 409, 487, 711], "their_relative_intensities": [0, 0, 0, 0, 8, 6, 4, 8, 2, 0, 9, 100]}, "measured": ["The measured highest Raman-active phonon that isn't an LO mode is 720 cm⁻¹, by Raman scattering, on bulk crystals (Wu et al., ACS Applied Nano Materials, 2021).", "A measured frequency includes anharmonicity, which a harmonic one leaves out, and a mode that the measurement doesn't see can lie higher."], "ground_state": {"method": "r²SCAN+rVV10", "program": "dft", "energy_above_hull_meV_per_atom": 0, "magnetic_order": "none"}, "notes_on_the_results": {"notes": ["The Born charges, as means over directions and each element's atoms, are 0.15 for Pd, 2.80 for P and −0.76 for S."]}, "run_times": {"this_property": ["r²SCAN+rVV10 finite-difference Γ-point phonons with their ground state (13 atoms, 4×4×4 k-mesh): 2.0 min on 16 vCPUs (AMD EPYC).", "r²SCAN DFPT permittivity and Born charges with their ground state (13 atoms, 4×4×4 k-mesh, 4×4×4 k-mesh for the field's response in a reduced basis): 88 s on 16 vCPUs (AMD EPYC).", "Together these used 56 vCPU-minutes."]}}